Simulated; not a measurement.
{"formula": "Ni(C2H8N2)(C2O4)", "space_group": "C2/m", "property": "refractive index and optical absorption", "method": {"name": "r²SCAN+rVV10 by independent particles, moved to HSE06's gap, without excitons, local fields, phonons or spin–orbit coupling", "program": "dft", "known_error": "We have no test on magnets, and in our tests on 54 other crystals with direct gaps over 1.2 eV, it missed the refractive index measured below the gap by 3% on average."}, "notes": ["In a magnet one shift for all transitions is crude, and those within an ion's own shell, which colour many such crystals, are missing. Local fields would lower the index and the absorption most for light polarised perpendicular to its layers. In our tests on four layered semiconductors, that index less the one within the layers was 0.2 to 0.6 too high, so a large birefringence may be half the real one, and a small one many times too small or of the wrong sign.", "The onsets share the error of HSE06's gap. In our tests on 44 magnetic insulators of 3d metals, HSE06 missed the measured gap, mostly an edge of absorption, by 0.7 eV on average, and was usually too wide.", "The remaining notes are on the crystal's structure and ground state.", "Without a U, the gap in r²SCAN+rVV10 of a compound with moments on an open d shell can be several times too narrow.", "r²SCAN+rVV10 can choose the wrong magnetic order, or give one to a crystal that really has none."], "structure": {"cell": {"a": 7.516, "b": 8.234, "c": 5.368, "beta": 109.41}, "sites": [["N", "4i", 0.2968, 0, 0.1369], ["H", "8j", 0.1505, 0.3921, 0.1845], ["H", "8j", 0.1588, 0.4002, 0.746], ["Ni", "2a", 0, 0, 0], ["C", "4h", 0, 0.094, 0.5], ["C", "4i", 0.3931, 0, 0.9384], ["O", "8j", 0.0047, 0.1637, 0.2942]], "relaxed_in": "r²SCAN+rVV10", "starting_structure": "a measured one from the Crystallography Open Database"}, "values": {"refractive_index_at_long_wavelengths": 1.66, "electronic_permittivity": 2.77, "refractive_index_at_589_nm": 1.69, "refractive_index_at_589_nm_by_polarisation": {"nearly perpendicular to the bc plane": 1.6, "along b": 1.62, "at 4° from c": 1.83}, "birefringence_at_long_wavelengths": 0.212, "birefringence_at_589_nm": 0.229, "abbe_number": 41, "onset_of_direct_absorption_at_1_per_μm_eV": 4.17, "onset_above_band_gap_eV": 0.37, "onset_of_direct_absorption_at_10_per_μm_eV": 4.85, "direct_absorption_at_589_nm_per_μm": 0, "efficiency_of_an_ideal_solar_cell_0.5_μm_thick_by_direct_absorption_percent": 0.0}, "ground_state": {"method": "r²SCAN+rVV10", "program": "dft", "energy_above_hull_meV_per_atom": 88, "magnetic_order": "antiferromagnetic"}, "notes_on_the_results": {"notes": ["Every transition is moved up by 1.67 eV, which makes the least direct gap 4.11 eV, as in HSE06. The band gap in HSE06 is 3.80 eV, and without phonons nothing is absorbed between the two.", "The transition across r²SCAN+rVV10's least direct gap is weak: its Kane energy 2|p|²/m is 0.01 eV, as a mean over polarisations. No transition at that point up to 3.0 eV higher has a mean Kane energy of 1 eV.", "Some polarisation reaches 1 per μm at 4.11 eV, and each has done so by 4.88 eV. But they don't all reach it at once until 5.06 eV.", "Up to 11 eV, the mean ε₂, smoothed, has 5 peaks, of which the lowest in energy and the most prominent are 0.92 at 5.0 eV, 1.3 at 5.5 eV, 2.1 at 7.3 eV and 1.8 at 9.9 eV."]}, "run_times": {"this_property": ["HSE06 single point with band energies (38 atoms, 24 k-points, bands at 6 k-points, spin-polarised): 61 s on 16 vCPUs (AMD EPYC).", "r²SCAN+rVV10 single point with independent-particle optics, 2 runs (38 atoms, 160 k-points, spin-polarised): 63 s (1 k-point for the optics, 58 empty bands) and 18 min (93 empty bands) on 16 vCPUs (AMD EPYC).", "Together these used 5.5 vCPU-hours."]}}